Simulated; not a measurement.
{"series": "β-Hydride elimination from X in TiCp2X2, in the gas", "what_changes": "the ligand X", "about": "These values are gathered from the members' own records, and the series may have further members that aren't given here. A pair of members is compared in the methods that have both. The methods disagree on it if two put it in opposite orders, each by more than any stated margin, and it's otherwise too close to tell if one is within that margin. Signs are counted likewise. A percentage is null where the mean size is within the margin. Agreement between methods doesn't show that they're right.", "quantities": [{"quantity": "the reaction's enthalpy at 298 K, in kJ/mol", "methods_and_checks": ["Single points, in Gaussian bases, on PBE0-D3(BJ) structures, with shared vibrational and spin–orbit terms. CCSD(T) is in a triple-zeta basis, with MP2's correction to quadruple zeta. A member may never have been made. The check that follows covers only the members that are marked as within it. On 16 measured enthalpies of reductive elimination (of H2, CH4, SiH4 or a halogen, mostly from groups 13 and 14), ωB97M-V is off by a mean of 11 kJ/mol (3.7%), and passes the marks that were set beforehand."], "members": [{"member": "TiCp2Et2 (X = Et)", "ωB97M-V": 90.6, "PBE0-D3(BJ)": 103.8, "r²SCAN-D4": 100.3, "ωB97M(2)": 95.9, "CCSD(T)": 92.6}, {"member": "TiCp2(NMe2)2 (X = NMe2, dimethylamido)", "ωB97M-V": 101.3, "PBE0-D3(BJ)": 117.0, "r²SCAN-D4": 121.9, "ωB97M(2)": 112.5, "CCSD(T)": 109.0}, {"member": "TiCp2(OiPr)2 (X = OiPr, isopropoxo)", "ωB97M-V": 116.4, "PBE0-D3(BJ)": 123.1, "r²SCAN-D4": 133.1, "ωB97M(2)": 124.7}], "agreement": {"margin": 4.0, "all methods": {"on_each_member's_sign": {"agree": 3, "disagree": 0}, "on_each_pair's_order": {"agree": 3, "disagree": 0}}, "PBE0-D3(BJ) against ωB97M-V": {"on_each_member's_sign": {"agree": 3, "disagree": 0}, "on_each_pair's_order": {"agree": 3, "disagree": 0}, "mean_difference": 11.9, "mean_absolute_difference_as_percent_of_the_mean_size": 11.5, "mean_absolute_difference_in_changes_between_members_as_percent_of_their_mean_size": 34.9}, "r²SCAN-D4 against ωB97M-V": {"on_each_member's_sign": {"agree": 3, "disagree": 0}, "on_each_pair's_order": {"agree": 3, "disagree": 0}, "mean_difference": 15.7, "mean_absolute_difference_as_percent_of_the_mean_size": 15.2, "mean_absolute_difference_in_changes_between_members_as_percent_of_their_mean_size": 42.2}, "ωB97M(2) against ωB97M-V": {"on_each_member's_sign": {"agree": 3, "disagree": 0}, "on_each_pair's_order": {"agree": 3, "disagree": 0}, "mean_difference": 8.27, "mean_absolute_difference_as_percent_of_the_mean_size": 8.0, "mean_absolute_difference_in_changes_between_members_as_percent_of_their_mean_size": 22.9}, "CCSD(T) against ωB97M-V": {"on_each_member's_sign": {"agree": 2, "disagree": 0}, "on_each_pair's_order": {"agree": 1, "disagree": 0}, "mean_difference": 4.85, "mean_absolute_difference_as_percent_of_the_mean_size": 5.1, "mean_absolute_difference_in_changes_between_members_as_percent_of_their_mean_size": 53.3}}}, {"quantity": "the saddle point's enthalpy over the separate reactants at 298 K, in kJ/mol", "methods_and_checks": ["Single points, in Gaussian bases, on PBE0-D3(BJ) structures, with shared vibrational and spin–orbit terms. CCSD(T) is in a triple-zeta basis, with MP2's correction to quadruple zeta. A member may never have been made. The check that follows covers only the members that are marked as within it. A check on 9 measured activation energies (of β-hydride elimination from alkyls of B, Al and Ga, and of the decay of SiH4, Si2H6 and GeH4) missed its marks, as only 5 gave a saddle in PBE0. With ωB97M-V added for such saddles, 9 of the same cases give one, and ωB97M-V is off by a mean of 10 kJ/mol (6.3%), and most on Si2H6, whose saddle lies under its products. Its changes between like molecules are 83% off, and too few are clear for a verdict."], "members": [{"member": "TiCp2Et2 (X = Et)", "ωB97M-V": 132.1, "PBE0-D3(BJ)": 132.5, "r²SCAN-D4": 130.1, "ωB97M(2)": 127.8, "CCSD(T)": 125.6}, {"member": "TiCp2(NMe2)2 (X = NMe2, dimethylamido)", "ωB97M-V": 208.3, "PBE0-D3(BJ)": 190.9, "r²SCAN-D4": 184.0, "ωB97M(2)": 200.0, "CCSD(T)": 198.5}, {"member": "TiCp2(OiPr)2 (X = OiPr, isopropoxo)", "ωB97M-V": 206.6, "PBE0-D3(BJ)": 194.2, "r²SCAN-D4": 188.3, "ωB97M(2)": 196.4}], "agreement": {"margin": 4.0, "all methods": {"on_each_member's_sign": {"agree": 3, "disagree": 0}, "on_each_pair's_order": {"agree": 2, "disagree": 0, "too_close_to_tell": 1}}, "PBE0-D3(BJ) against ωB97M-V": {"on_each_member's_sign": {"agree": 3, "disagree": 0}, "on_each_pair's_order": {"agree": 2, "disagree": 0, "too_close_to_tell": 1}, "mean_difference": -9.8, "mean_absolute_difference_as_percent_of_the_mean_size": 5.5, "mean_absolute_difference_in_changes_between_members_as_percent_of_their_mean_size": 23.4}, "r²SCAN-D4 against ωB97M-V": {"on_each_member's_sign": {"agree": 3, "disagree": 0}, "on_each_pair's_order": {"agree": 2, "disagree": 0, "too_close_to_tell": 1}, "mean_difference": -14.9, "mean_absolute_difference_as_percent_of_the_mean_size": 8.2, "mean_absolute_difference_in_changes_between_members_as_percent_of_their_mean_size": 29.3}, "ωB97M(2) against ωB97M-V": {"on_each_member's_sign": {"agree": 3, "disagree": 0}, "on_each_pair's_order": {"agree": 2, "disagree": 0, "too_close_to_tell": 1}, "mean_difference": -7.6, "mean_absolute_difference_as_percent_of_the_mean_size": 4.2, "mean_absolute_difference_in_changes_between_members_as_percent_of_their_mean_size": 7.7}, "CCSD(T) against ωB97M-V": {"on_each_member's_sign": {"agree": 2, "disagree": 0}, "on_each_pair's_order": {"agree": 1, "disagree": 0}, "mean_difference": -8.15, "mean_absolute_difference_as_percent_of_the_mean_size": 4.8, "mean_absolute_difference_in_changes_between_members_as_percent_of_their_mean_size": 4.3}}}]}